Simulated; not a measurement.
{"series": "On the (10-14) face of a dichloride of the CdCl₂ type, Ga(CH₃)₃ hands one CH₃ to a metal atom, and leaves with one of the surface's halogen atoms", "what_changes": "the compound", "about": "These values are gathered from the members' own records, and the series may have further members that aren't given here. A pair of members is compared in the methods that have both. The methods disagree on it if two put it in opposite orders, each by more than any stated margin, and it's otherwise too close to tell if one is within that margin. Signs are counted likewise. A percentage is null where the mean size is within the margin. Agreement between methods doesn't show that they're right.", "quantities": [{"quantity": "the adsorption energy, in eV", "methods_and_checks": ["A model of a step in thermal atomic layer etching. Materials and reagents are varied systematically, so this pair needn't be a known or workable etch. A star marks what is bound to the surface. Each gas is the one written molecule, though some would condense or form dimers, as those of Al and Ga do strongly. Plane-wave PAW DFT on slabs in the DFT code, with no zero-point terms. A learned potential proposed the structures, r²SCAN+rVV10 converged them, and any other method is a single point on those. This sort missed our check against the temperatures at which chlorosilanes begin to exchange Cl for F on fluoride powders, which tests only an order. Over 14 cases, the path's highest point over the free reagent in r²SCAN+rVV10 put 16 of 22 like pairs (73%) in the measured order, where the mark was 75% and chance gives 50%. No other reagent or sort of surface was tested. Si(CH₃)₄, which doesn't react, lay above SiCl₄ on 5 of the 5 fluorides that have both values, where the mark was 5 of 6. No single step's measured barrier was found. RPBE has no dispersion term, so can put a state that dispersion binds, as it does a large adsorbed molecule, far too high. The methods' agreement is therefore also counted without it. A search with twice the effort and another seed led DFT to a highest saddle or a product over 0.1 eV lower in 8 of 28 repeated cases (by up to 1.19 eV), and to another sort of outcome in 3. On bare oxides alone, it found a lower one in 4 of 7. "], "members": [{"member": "MgCl₂", "note": "Cl* + Ga(CH₃)₃ → CH₃* + GaCl(CH₃)₂. The gas is bound as an adduct, by its Ga to the surface's Cl. Its own record lists a doubt.", "r²SCAN+rVV10": -0.85, "HSE06-D3(BJ)": -0.87, "rev-vdW-DF2": -0.65, "RPBE": 0.25, "ωB97M-V": -0.86}, {"member": "NiCl₂", "note": "Cl* + Ga(CH₃)₃ → CH₃* + GaCl(CH₃)₂. The gas is bound as an adduct, by its Ga to the surface's Cl. The gap all but closes on the way. Its own record lists a doubt.", "r²SCAN+rVV10": -0.87, "HSE06-D3(BJ)": -0.78, "rev-vdW-DF2": -0.67, "RPBE": 0.41}], "agreement": {"margin": 0.03, "all methods but RPBE": {"on_each_member's_sign": {"agree": 2, "disagree": 0}, "on_each_pair's_order": {"agree": 0, "disagree": 0, "too_close_to_tell": 1}}, "all methods": {"on_each_member's_sign": {"agree": 0, "disagree": 2}, "on_each_pair's_order": {"agree": 0, "disagree": 0, "too_close_to_tell": 1}}, "HSE06-D3(BJ) against r²SCAN+rVV10": {"on_each_member's_sign": {"agree": 2, "disagree": 0}, "on_each_pair's_order": {"agree": 0, "disagree": 0, "too_close_to_tell": 1}, "mean_difference": 0.035, "mean_absolute_difference_as_percent_of_the_mean_size": 6.4, "mean_absolute_difference_in_changes_between_members_as_percent_of_their_mean_size": null}, "rev-vdW-DF2 against r²SCAN+rVV10": {"on_each_member's_sign": {"agree": 2, "disagree": 0}, "on_each_pair's_order": {"agree": 0, "disagree": 0, "too_close_to_tell": 1}, "mean_difference": 0.2, "mean_absolute_difference_as_percent_of_the_mean_size": 23.3, "mean_absolute_difference_in_changes_between_members_as_percent_of_their_mean_size": null}, "RPBE against r²SCAN+rVV10": {"on_each_member's_sign": {"agree": 0, "disagree": 2}, "on_each_pair's_order": {"agree": 0, "disagree": 0, "too_close_to_tell": 1}, "mean_difference": 1.19, "mean_absolute_difference_as_percent_of_the_mean_size": 138.4, "mean_absolute_difference_in_changes_between_members_as_percent_of_their_mean_size": null}}}, {"quantity": "the reaction energy, in eV", "methods_and_checks": ["A model of a step in thermal atomic layer etching. Materials and reagents are varied systematically, so this pair needn't be a known or workable etch. A star marks what is bound to the surface. Each gas is the one written molecule, though some would condense or form dimers, as those of Al and Ga do strongly. Plane-wave PAW DFT on slabs in the DFT code, with no zero-point terms. A learned potential proposed the structures, r²SCAN+rVV10 converged them, and any other method is a single point on those. This sort missed our check against the temperatures at which chlorosilanes begin to exchange Cl for F on fluoride powders, which tests only an order. Over 14 cases, the path's highest point over the free reagent in r²SCAN+rVV10 put 16 of 22 like pairs (73%) in the measured order, where the mark was 75% and chance gives 50%. No other reagent or sort of surface was tested. Si(CH₃)₄, which doesn't react, lay above SiCl₄ on 5 of the 5 fluorides that have both values, where the mark was 5 of 6. No single step's measured barrier was found. RPBE has no dispersion term, so can put a state that dispersion binds, as it does a large adsorbed molecule, far too high. The methods' agreement is therefore also counted without it. A search with twice the effort and another seed led DFT to a highest saddle or a product over 0.1 eV lower in 8 of 28 repeated cases (by up to 1.19 eV), and to another sort of outcome in 3. On bare oxides alone, it found a lower one in 4 of 7. "], "members": [{"member": "MgCl₂", "note": "Cl* + Ga(CH₃)₃ → CH₃* + GaCl(CH₃)₂. Its own record lists a doubt.", "r²SCAN+rVV10": 1.12, "HSE06-D3(BJ)": 1.15, "rev-vdW-DF2": 1.07, "RPBE": 1.07, "ωB97M-V": 1.14}, {"member": "NiCl₂", "note": "Cl* + Ga(CH₃)₃ → CH₃* + GaCl(CH₃)₂. The gap all but closes on the way. The surface after is in the lowest form that was found with the ligand on that atom, and not the path's own. In r²SCAN+rVV10 another spin of the surface lies within 0.3 eV, which the other methods didn't calculate and may prefer. r²SCAN+rVV10 chose that product, and in rev-vdW-DF2 and RPBE the path's own is lower. Its own record lists a doubt.", "r²SCAN+rVV10": 0.83, "rev-vdW-DF2": 0.52, "RPBE": 0.74}], "agreement": {"margin": 0.03, "all methods but RPBE": {"on_each_member's_sign": {"agree": 2, "disagree": 0}, "on_each_pair's_order": {"agree": 1, "disagree": 0}}, "all methods": {"on_each_member's_sign": {"agree": 2, "disagree": 0}, "on_each_pair's_order": {"agree": 1, "disagree": 0}}, "rev-vdW-DF2 against r²SCAN+rVV10": {"on_each_member's_sign": {"agree": 2, "disagree": 0}, "on_each_pair's_order": {"agree": 1, "disagree": 0}, "mean_difference": -0.18, "mean_absolute_difference_as_percent_of_the_mean_size": 18.5, "mean_absolute_difference_in_changes_between_members_as_percent_of_their_mean_size": 89.7}, "RPBE against r²SCAN+rVV10": {"on_each_member's_sign": {"agree": 2, "disagree": 0}, "on_each_pair's_order": {"agree": 1, "disagree": 0}, "mean_difference": -0.07, "mean_absolute_difference_as_percent_of_the_mean_size": 7.2, "mean_absolute_difference_in_changes_between_members_as_percent_of_their_mean_size": 13.8}}}]}